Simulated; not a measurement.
{"formula": "K2NiWO2(PO4)2", "space_group": "P4_12_12", "property": "a calculation that gave no result", "of": {"calculation": "magnetocrystalline anisotropy", "settings": {"functional": "r2SCAN", "self-consistent": false}}, "method": {"name": "magnetocrystalline anisotropy, for the crystal as relaxed in r²SCAN+U (U = 2.4 eV on Ni and 3 eV on W)", "program": "dft"}, "notes": ["The remaining notes are on the crystal's structure and ground state.", "In our tests on oxides of divalent Mn or Ni, the gap in r²SCAN with a U was mostly too narrow, by up to 1.8 eV.", "r²SCAN+U can choose the wrong magnetic order, or give one to a crystal that really has none."], "caution": "The crystal's structure or ground state is in some doubt; see the notes after the results.", "structure": {"cell": {"a": 9.177, "c": 10.706}, "sites": [["K", "8b", -0.0016, 0.2854, 0.2123], ["Ni", "4a", 0.8632, 0.8632, 0], ["W", "4a", 0.3906, 0.3906, 0], ["P", "8b", 0.1699, 0.6782, 0.0027], ["O", "8b", 0.0082, 0.0442, 0.6319], ["O", "8b", 0.0067, 0.6834, 0.9834], ["O", "8b", 0.0161, 0.2811, 0.778], ["O", "8b", 0.2189, 0.7623, 0.1212], ["O", "8b", 0.2393, 0.2466, 0.6413]], "relaxed_in": "r²SCAN+U (U = 2.4 eV on Ni and 3 eV on W)", "starting_structure": "a measured one from the Crystallography Open Database"}, "ground_state": {"method": "r²SCAN+U", "program": "dft", "energy_above_hull_meV_per_atom": 0, "magnetic_order": "ferromagnetic", "kind_of_order_is_decided_in_this_method": false}, "notes_on_the_results": {"notes": ["The anisotropy is not settled, since the spins' response to spin–orbit coupling comes out unstable. An unstable response may be the method's fault, or the calculated collinear order may be no minimum.", "The remaining notes are on the crystal's structure and ground state.", "The magnetic order is undecided, since the lowest states are too close to rank with confidence."]}, "run_times": {"this_calculation": ["r²SCAN single point with force-theorem magnetic anisotropy, stopped by an error, 3 runs (64 atoms, 3×3×3 k-mesh, spin-polarised): 7.9 to 12 min each on 16 vCPUs (AMD EPYC), summing to 29 min."]}}